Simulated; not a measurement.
{"formula": "Mg2HfO4", "space_group": "C2/m", "property": "refractive index and optical absorption", "method": {"name": "r²SCAN by independent particles, moved to HSE06's gap, without excitons, local fields, phonons or spin–orbit coupling", "program": "dft", "known_error": "In our tests on 54 crystals with direct gaps over 1.2 eV, it missed the refractive index measured below the gap by 3% on average, while Abbe numbers were about a quarter too high, and absorption near the edge was often only half the measured."}, "notes": ["The remaining notes are on the crystal's structure and ground state.", "The gap in r²SCAN is typically 20 to 30% too narrow, by our tests."], "values": {"refractive_index_at_long_wavelengths": 1.76, "electronic_permittivity": 3.11, "refractive_index_at_589_nm": 1.79, "refractive_index_at_589_nm_by_polarisation": {"at 23° from a": 1.72, "at 40° from c": 1.81, "along b": 1.83}, "birefringence_at_long_wavelengths": 0.102, "birefringence_at_589_nm": 0.109, "abbe_number": 48, "onset_of_direct_absorption_at_1_per_μm_eV": 5.93, "onset_above_band_gap_eV": 0.44, "onset_of_direct_absorption_at_10_per_μm_eV": 6.71, "direct_absorption_at_589_nm_per_μm": 0, "efficiency_of_an_ideal_solar_cell_0.5_μm_thick_by_direct_absorption_percent": 0.0}, "structure": {"cell": {"a": 10.979, "b": 3.302, "c": 5.133, "beta": 106.39}, "sites": [["Mg", "4i", 0.3538, 0, 0.4777], ["Hf", "2a", 0, 0, 0], ["O", "4i", 0.1628, 0, 0.3217], ["O", "4i", 0.4478, 0, 0.2057]], "relaxed_in": "r²SCAN", "starting_structure": "a calculated one from the Alexandria database"}, "ground_state": {"method": "r²SCAN", "program": "dft", "energy_above_hull_meV_per_atom": 90, "magnetic_order": "none"}, "notes_on_the_results": {"notes": ["Every transition is moved up by 1.06 eV, which makes the least direct gap 5.49 eV, as in HSE06. That is also its band gap.", "The transition across r²SCAN's least direct gap, at Γ, is weak: its Kane energy 2|p|²/m is 0.79 eV, as a mean over polarisations. The first transition at that point whose mean Kane energy is 1 eV or more lies 0.49 eV higher.", "Direct absorption that is under 1 per μm, but can still matter in a thick piece, begins at the least direct gap of 5.49 eV.", "Some polarisation reaches 1 per μm at 5.53 eV, and at 6.22 eV all of them do, a spread of 0.69 eV. The first polarisation lies at 47° from a and the last at 28° from c, 86° apart.", "Up to 12 eV, the mean ε₂, smoothed, has peaks of 4.3 at 8.0 eV and 3.2 at 10.2 eV.", "The onsets share the error of HSE06's gap. In our tests on crystals other than halides to which it gave 4 to 6 eV, HSE06 missed 14 measured band gaps by 0.4 eV on average, nearly always too narrow, and 28 edges of absorption by as much, either way."]}, "run_times": {"this_property": ["HSE06 single point with band energies (7 atoms, 72 k-points, bands at 1 k-point): 7 s on 16 vCPUs (AMD EPYC).", "r²SCAN single point with independent-particle optics, 2 runs (7 atoms, 200 k-points): 9 s (1 k-point for the optics, 18 empty bands) and 3.3 min (26 empty bands) on 4 vCPUs (AMD EPYC).", "Together these used 16 vCPU-minutes."]}}